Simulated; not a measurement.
{"formula": "Y10PdCd3", "space_group": "P6_3/mmc", "property": "a calculation that gave no result", "of": {"calculation": "a search for hops in a learned potential", "settings": {"ion": "Y", "by": "vacancy"}}, "method": {"name": "a search for hops in a learned potential, for the crystal as relaxed in r²SCAN", "program": "UPET 0.3.1, and the DFT code"}, "structure": {"cell": {"a": 9.792, "c": 9.716}, "sites": [["Y", "2a", 0, 0, 0], ["Y", "6h", 0.5437, 0.0874, 0.25], ["Y", "12k", 0.2076, 0.4152, 0.0608], ["Pd", "2c", "1/3", "2/3", 0.25], ["Cd", "6h", 0.884, 0.768, 0.25]], "relaxed_in": "r²SCAN", "starting_structure": "a calculated one from the Materials Project"}, "ground_state": {"method": "r²SCAN", "program": "dft", "energy_above_hull_meV_per_atom": 0, "magnetic_order": "none"}, "notes_on_the_results": {"notes": ["No barrier is given for Y by vacancies, since the lowest path that was found between Y's own sites needs a hop of 3.68 Å, while Cd's lie 3.13 Å from them, so that a cycle of jumps through those, which isn't tried, may be lower. So DFT had no sound path to calculate. The search ran in the learned potential PET-MAD, in a supercell of 84 atoms that repeats every 13.8 Å, with the crystal's lattice held. The vacancy and its saddles were then relaxed again in a cell of 168 atoms (17.0 Å), whose energies are given. The vacancy is lowest at Y1. It is 0.30 eV higher at Y2 and 0.54 eV higher at Y3. Energies are counted from the vacancy's lowest form. The vacancy's lowest hops are one from Y1 to Y3, of 3.57 Å, with its saddle at 0.96 eV; one from Y2 to Y3, of 3.68 Å, at 1.13 eV; one from Y2 to Y3, of 3.61 Å, at 1.14 eV; one from Y2 to Y2, of 3.61 Å along a, at 1.23 eV; one from Y3 to Y3, of 3.69 Å along a, at 1.50 eV. Of 12 candidate hops, 6 were followed to a saddle. The search dropped 1 of the 12 beforehand, for lying over about 5 eV halfway or for sliding to another resting place. As the potential relaxes them, without DFT, the hops that it followed to a saddle cross the crystal in all three directions at 1.13 eV, which fails a check and may be far off. That figure doesn't count as a value. Every barrier, place, length and energy here, but the perfect crystal's, comes from structures that the learned potential relaxed and DFT didn't. Within one search, any second potential only recalculates the energies, with no atom moved, and its figures aren't given here."]}, "run_times": {"this_calculation": ["The learned potential PET-MAD, relaxations and nudged elastic bands for a vacancy's hops, then single points of the smaller cell in PET-OMat (83 atoms, at least 6 paths, minima and saddles relaxed again with 167 atoms): 7.9 min on 16 vCPUs (AMD EPYC)."]}}